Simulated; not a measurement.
{"formula": "MnSb", "space_group": "P6_3/mmc", "property": "optical response and colour of a metal", "method": {"name": "r²SCAN", "program": "dft", "known_error": "In our tests on 21 metals, its reflectance near 633 nm missed the measured one by 4 percentage points in the median, but by 19 to 28 in copper, TiN and AuAl₂, and in an earlier test by 38 in VN."}, "notes": ["The spectrum is that of independent particles, without local fields or spin–orbit coupling. The free electrons' damping isn't calculated, but taken as 0.1 eV. The transitions between bands are smeared by 0.1 eV, and their lifetimes, which would smooth peaks and dips, are left out.", "A reflectance is a flat surface's at normal incidence, and the colour is that of its mirror reflection in daylight. They and ε are means over polarisations. The film is free-standing and has that mean ε, and the sunlight is AM1.5G. The sphere is far smaller than the wavelength, and a value for a range is a mean over photon energy. The dip is the lowest clear local minimum from 390 to 750 nm, and its place is only rough.", "These are the figures of the magnetic order that is given, and can change much with that order. The plasma energy and colour can be far off if the moments are false.", "The lowest plasmon is taken as the first energy at which ε₁ rises through zero with an ε₂ under 2, or under 5 if that zero is sharp. The strongest peak of energy loss can lie far higher. Over 8 eV ε₁ often grazes zero, so the plasmon can be many eV wide, and another zero could have counted. Its energy hasn't been tested against measurement.", "The remaining notes are on the crystal's structure and ground state.", "r²SCAN can give a metal moments that are too large, or that the real one lacks, and can choose the wrong order.", "r²SCAN's large moments on Mn made several metals' volumes over 5% too large in our tests."], "values": {"unscreened_plasma_energy_of_free_electrons_eV": 4.98, "least_unscreened_plasma_energy_over_polarisations_eV": 4.87, "polarisation_of_plasmon_and_onset": "none, as they are those of the mean ε", "lowest_plasmon_eV": 16.21, "interband_onset_eV": null, "reflectance_percent": {"450 nm": 47, "550 nm": 52, "633 nm": 56, "650 nm": 57}, "permittivity_at_633_nm": {"ε1": -4.6, "ε2": 13}, "dip_in_reflectance": {"wavelength_nm": 580, "reflectance_percent": 49}, "interband_ε2": {"0.5 eV": 83, "0.75 eV": 46, "1 eV": 29, "1.25 eV": 22, "1.5 eV": 18, "2 eV": 13, "3 eV": 10, "5 eV": 10}, "plasmonic_quality_−ε1/ε2_at_633_nm": 0.35, "colour_CIELAB": {"L*": 77, "a*": -1, "b*": 4, "C*": 5}, "sunlight_absorbed_by_an_opaque_piece_percent": 38, "daylight_through_a_10_nm_film_percent": 32, "width_of_hyperbolic_range_eV": 0.0, "absorption_of_a_small_sphere_in_water_um2_per_um3": {"400 to 700 nm": 22, "700 to 1350 nm": 5.9}, "mean_interband_ε2_from_800_to_2500_nm": 36}, "structure": {"cell": {"a": 4.147, "c": 5.804}, "sites": [["Mn", "2a", 0, 0, 0], ["Sb", "2c", "1/3", "2/3", 0.25]], "relaxed_in": "r²SCAN", "starting_structure": "a measured one from the Crystallography Open Database"}, "ground_state": {"method": "r²SCAN", "program": "dft", "energy_above_hull_meV_per_atom": 0, "magnetic_order": "ferromagnetic"}, "notes_on_the_results": {"notes": ["The free electrons' plasma energy is 4.98 eV (4.9 across c and 5.2 along c). The mean ε₁ first rises through zero at 3.29 eV, but with an ε₂ of 8.4 that is too damped to count as a plasmon. The lowest zero that is sharp, or has little loss, is the plasmon at 16.21 eV.", "Up to 8 eV, the mean ε₂ of the transitions between bands has local peaks of 87 at 0.4 eV and 10 at 5.0 eV. It is already over 1 at 0.3 eV, the lowest energy that is looked at, so no onset is given. A clear window, in which it stays under 1 just above the plasmon, is looked for only where the plasmon lies under 5 eV.", "The absorption of a small sphere of it in water has no strong, clear peak between 0.5 and 5 eV, but rises to 50 μm² per μm³ by 5 eV. The sphere's plasmon needs ε₁ near −3.5 and a small ε₂.", "From 4.35 eV to 4.93 eV, ε₁ is negative for one polarisation and positive for another, and that is the widest of several such stretches. But to count as hyperbolic it has to be larger in size than ε₂ in both, and no such range is 0.05 eV wide. Within that stretch it comes nearest at 4.85 eV, where ε is −0.63 + 9.4i across c and 0.74 + 10i along c."]}, "run_times": {"this_property": ["r²SCAN single point with independent-particle optics (4 atoms, 3,072 k-points, 36 empty bands, spin-polarised): 26 min on 4 vCPUs (Intel Xeon)."]}}